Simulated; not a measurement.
{"material": "Al0.75Sc0.25N with Be on 18.8% of the cation sites and compensating vacancies on 6.25% of the N sites, stress-free", "series": ["Wurtzites with 9 Be on cation sites and 3 anion vacancies, in a cell of 48 formula units, stress-free: the host changes", "Al0.75Sc0.25N with 9 X on cation sites and 3 anion vacancies, in a cell of 48 formula units, stress-free: the element X changes", "Al0.75Sc0.25N with 3n Be on cation sites and n anion vacancies, in a cell of 48 formula units, stress-free: the number n changes"], "method": "Plane-wave PAW DFT in our DFT code, with static nuclei, in a neutral periodic cell of 48 formula units, Al27Sc12Be9N45. Structures were searched with the learned potential PET-MAD, which also proposed the steps, and relaxed on r²SCAN+rVV10's forces at the k-point (¼, ¼, ¼). Values in r²SCAN, PBEsol and LDA are each relaxed again in that functional, on its own lattice, and HSE06's are single points on the r²SCAN+rVV10 structures. Energies, gaps and charges are taken on four k-points that include Γ, after a search for lower electronic states, which also tries spin in the main method, and in the others if the gap is narrow. A gap is between the last filled and the first empty level there, a defect's included. The smooth cutoff is centred at 570 eV, or 510 eV in HSE06. The cell's size and c/a are free, and it keeps its hexagonal or cubic shape. The cations are in one fixed quasi-random arrangement. Coordinations are Hoppe's effective ones, with their weighted bond lengths. PET-MAD tried each compensating vacancy or guest anion on each site in turn, separately in each stress-free phase. The layered structure is the wurtzite's own cell, relaxed with each column's mean buckling held at zero, so it needn't be a minimum. Rock salt and zinc blende have a quasi-random arrangement of their own. Two cells' levels are lined up by the mean electrostatic potential at their N atoms. There is no vibrational, surface or interface energy.", "known_errors": ["The checks against measurements give mean differences, for r²SCAN+rVV10 unless another method is named. Our marks were set beforehand. A value's is in brackets, and changes between compositions or stresses have to be within 50% of their size, with 80% going the right way.", "The lattice constant a, against AlScN and GaScN films: 0.8% off on 13 values (mark 1%); the changes are 31% off; 9 of 9 go the right way. This met our marks.", "The ratio c/a, against AlScN, AlBN, GaScN and ZnMgO films: 0.9% off on 20 values (mark 1.5%); the changes are 33% off; 12 of 12 go the right way. This met our marks.", "The HSE06 gap, against AlScN, AlBN, AlYN and ZnMgO films: 12% off on 13 values (mark 10%); the changes are 39% off; 7 of 8 go the right way. This missed our marks.", "The dopant's share past which rock salt is lower than wurtzite, against where it first appears in films: 33% off on 4 values (mark 25%). This missed our marks. It's 49% against 35 to 40% in AlScN, 37% against 58% in ZnMgO, and 19% against 30% in AlCrN.", "Other dopants weren't checked, nor the effects of vacancies or strain.", "VASP's r²SCAN+rVV10 differs by 1% on 7 energies (of 339 meV per formula unit on average).", "In undoped crystals, on 33 energies (of 350 meV per formula unit on average), the differences from the RPA are 3% for r²SCAN+rVV10, 5% for r²SCAN, 9% for PBEsol, 6% for LDA and 4% for HSE06.", "A doped cell's stress-free phases are searched twice, the second time harder. So a lower form may remain.", "Another quasi-random arrangement of the dopants changed 36 energies between phases by 5% on average, and 27 meV per formula unit at most."], "energy_over_the_wurtzite_phase_meV_per_formula_unit": {"layered hexagonal (held flat)": {"r²SCAN+rVV10": 78.1, "r²SCAN": 87.5, "PBEsol": 52.0, "LDA": 46.4, "HSE06": 82.3, "methods_agree_on_the_sign": "yes"}, "rock salt": {"r²SCAN+rVV10": 115.9, "r²SCAN": 150.7, "PBEsol": 48.7, "LDA": 31.3, "HSE06": 123.1, "methods_agree_on_the_sign": "yes"}, "zinc blende": {"r²SCAN+rVV10": 79.8, "r²SCAN": 84.0, "PBEsol": 74.1, "LDA": 74.4, "HSE06": 95.1, "methods_agree_on_the_sign": "yes"}}, "lowest_of_these": {"r²SCAN+rVV10": "wurtzite", "r²SCAN": "wurtzite", "PBEsol": "wurtzite", "LDA": "wurtzite", "HSE06": "wurtzite"}, "changes": {"from": "AlN with Sc on 25% of the cation sites, stress-free", "the layered hexagonal (held flat) phase's energy over the wurtzite phase's, in meV per formula unit": {"r²SCAN+rVV10": -33.5, "r²SCAN": -34.8, "PBEsol": -22.8, "LDA": -20.0, "HSE06": -27.4, "methods_agree_on_the_sign": "yes"}, "the rock salt phase's energy over the wurtzite phase's, in meV per formula unit": {"r²SCAN+rVV10": -41.8, "r²SCAN": -51.7, "PBEsol": -25.8, "LDA": -22.1, "HSE06": -37.2, "methods_agree_on_the_sign": "yes"}, "the zinc blende phase's energy over the wurtzite phase's, in meV per formula unit": {"r²SCAN+rVV10": -20.0, "r²SCAN": -14.9, "PBEsol": -19.3, "LDA": -22.1, "HSE06": -8.6, "methods_agree_on_the_sign": "yes"}, "the wurtzite phase's gap, in eV": {"r²SCAN+rVV10": -1.6, "r²SCAN": -1.54, "PBEsol": -1.43, "LDA": -1.42, "HSE06": -1.68, "methods_agree_on_the_sign": "yes"}, "the wurtzite phase's last filled and first empty levels, in eV": {"HSE06": [0.49, -1.19]}}, "phases": {"wurtzite": {"search": "PET-MAD relaxed 317 starts, of which 206 kept this phase, and r²SCAN+rVV10 refined 5.", "r²SCAN+rVV10": {"a_A": 3.242, "c_A": 4.803, "c_over_a": 1.481, "mean_u": 0.4136, "least_and_most_buckling_of_a_column_A": [-0.02, 0.69], "volume_per_cation_site_A3": 21.86, "by_element": {"Al": {"coordination": 3.8, "bond_A": 1.89, "bader_charge_e": 2.49}, "Be": {"coordination": 2.9, "bond_A": 1.691, "bader_charge_e": 1.72}, "Sc": {"coordination": 4.1, "bond_A": 2.091, "bader_charge_e": 1.89}, "N": {"coordination": 3.5, "bond_A": 1.872, "bader_charge_e": -2.34}}}, "r²SCAN": {"a_A": 3.245, "c_A": 4.822}, "PBEsol": {"a_A": 3.251, "c_A": 4.775}, "LDA": {"a_A": 3.228, "c_A": 4.719}, "gap_eV": {"r²SCAN+rVV10": 2.33, "r²SCAN": 2.43, "PBEsol": 2.0, "LDA": 1.98, "HSE06": 3.13}, "lowest_sites_found": [{"what": "anion vacancy", "bonded_sites": ["Al", "Al", "Be", "Be"], "nearest_dopant_A": 2.0, "nearest_vacancy_A": 3.2}, {"what": "anion vacancy", "bonded_sites": ["Al", "Al", "Be", "Be"], "nearest_dopant_A": 2.0, "nearest_vacancy_A": 5.5}, {"what": "anion vacancy", "bonded_sites": ["Al", "Be", "Be", "Sc"], "nearest_dopant_A": 2.0, "nearest_vacancy_A": 3.2}]}, "layered hexagonal (held flat)": {"r²SCAN+rVV10": {"a_A": 3.365, "c_A": 4.232, "c_over_a": 1.258, "mean_u": 0.5, "least_and_most_buckling_of_a_column_A": [0.0, 0.0], "volume_per_cation_site_A3": 20.75, "by_element": {"Al": {"coordination": 4.3, "bond_A": 1.94, "bader_charge_e": 2.5}, "Be": {"coordination": 2.8, "bond_A": 1.742, "bader_charge_e": 1.73}, "Sc": {"coordination": 4.6, "bond_A": 2.099, "bader_charge_e": 1.87}, "N": {"coordination": 4.1, "bond_A": 1.929, "bader_charge_e": -2.35}}}, "r²SCAN": {"a_A": 3.37, "c_A": 4.243}, "PBEsol": {"a_A": 3.371, "c_A": 4.213}, "LDA": {"a_A": 3.344, "c_A": 4.172}, "gap_eV": {"r²SCAN+rVV10": 1.97, "r²SCAN": 2.03, "PBEsol": 1.57, "LDA": 1.61, "HSE06": 2.69}, "last_filled_and_first_empty_levels'_shifts_from_the_wurtzite_phase_eV": {"HSE06": [0.72, 0.28]}}, "rock salt": {"search": "PET-MAD relaxed 211 starts, of which 211 kept this phase, and r²SCAN+rVV10 refined 14.", "r²SCAN+rVV10": {"a_A": 4.172, "volume_per_cation_site_A3": 18.16, "by_element": {"Al": {"coordination": 5.6, "bond_A": 2.032, "bader_charge_e": 2.52}, "Sc": {"coordination": 5.3, "bond_A": 2.142, "bader_charge_e": 1.87}, "Be": {"coordination": 3.1, "bond_A": 1.74, "bader_charge_e": 1.72}, "N": {"coordination": 4.8, "bond_A": 1.984, "bader_charge_e": -2.36}}}, "r²SCAN": {"a_A": 4.181}, "PBEsol": {"a_A": 4.168}, "LDA": {"a_A": 4.132}, "gap_eV": {"r²SCAN+rVV10": 1.86, "r²SCAN": 1.94, "PBEsol": 1.5, "LDA": 1.51, "HSE06": 2.51}, "last_filled_and_first_empty_levels'_shifts_from_the_wurtzite_phase_eV": {"HSE06": [0.4, -0.22]}, "lowest_sites_found": [{"what": "anion vacancy", "bonded_sites": ["Al", "Al", "Be", "Be", "Sc", "Sc"], "nearest_dopant_A": 2.1, "nearest_vacancy_A": 5.1}, {"what": "anion vacancy", "bonded_sites": ["Al", "Be", "Be", "Be", "Be", "Sc"], "nearest_dopant_A": 2.1, "nearest_vacancy_A": 3.0}, {"what": "anion vacancy", "bonded_sites": ["Al", "Be", "Be", "Be", "Sc", "Sc"], "nearest_dopant_A": 2.1, "nearest_vacancy_A": 3.0}]}, "zinc blende": {"search": "PET-MAD relaxed 251 starts, of which 215 kept this phase, and r²SCAN+rVV10 refined 4.", "r²SCAN+rVV10": {"a_A": 4.405, "volume_per_cation_site_A3": 21.37, "by_element": {"Al": {"coordination": 3.9, "bond_A": 1.896, "bader_charge_e": 2.48}, "Sc": {"coordination": 3.6, "bond_A": 2.058, "bader_charge_e": 1.84}, "Be": {"coordination": 3.2, "bond_A": 1.712, "bader_charge_e": 1.71}, "N": {"coordination": 3.6, "bond_A": 1.871, "bader_charge_e": -2.32}}}, "r²SCAN": {"a_A": 4.413}, "PBEsol": {"a_A": 4.406}, "LDA": {"a_A": 4.367}, "gap_eV": {"r²SCAN+rVV10": 1.76, "r²SCAN": 1.76, "PBEsol": 1.47, "LDA": 1.49, "HSE06": 2.44}, "last_filled_and_first_empty_levels'_shifts_from_the_wurtzite_phase_eV": {"HSE06": [-0.12, -0.8]}, "lowest_sites_found": [{"what": "anion vacancy", "bonded_sites": ["Be", "Be", "Sc", "Sc"], "nearest_dopant_A": 1.9, "nearest_vacancy_A": 4.4}, {"what": "anion vacancy", "bonded_sites": ["Be", "Be", "Sc", "Sc"], "nearest_dopant_A": 1.9, "nearest_vacancy_A": 4.4}, {"what": "anion vacancy", "bonded_sites": ["Al", "Be", "Be", "Be"], "nearest_dopant_A": 1.9, "nearest_vacancy_A": 4.4}]}}, "r²SCAN+rVV10_structure_of_the_wurtzite_phase": {"cell_A": [[9.727, 0.0, 0.0], [0.0, 11.231, 0.0], [0.0, 0.0, 9.606]], "fractional_positions": {"Al": "0.0086 0.0081 0.9993; 0.1672 0.2501 0.0021; 0.0043 0.1643 0.2625; 0.1643 0.4062 0.2500; 0.0265 0.0244 0.5176; 0.9950 0.1786 0.7544; 0.0098 0.4946 0.9975; 0.1539 0.9121 0.2579; 0.9886 0.5005 0.4392; 0.1500 0.7487 0.5172; 0.9852 0.6854 0.7285; 0.1644 0.9247 0.7554; 0.3337 0.1717 0.2746; 0.4950 0.4007 0.2551; 0.5187 0.2443 0.5125; 0.3370 0.4955 0.0066; 0.4982 0.7501 0.0039; 0.5162 0.9206 0.2663; 0.5201 0.7506 0.5153; 0.5011 0.9155 0.7455; 0.8423 0.2320 0.0122; 0.6717 0.1528 0.2634; 0.8294 0.2518 0.5097; 0.8382 0.7346 0.9859; 0.8437 0.9140 0.1800; 0.6707 0.4964 0.4290; 0.8324 0.9226 0.7514", "Be": "0.1238 0.2765 0.5261; 0.2008 0.3929 0.7771; 0.0058 0.6735 0.2138; 0.6382 0.0224 0.5394; 0.6760 0.1724 0.7620; 0.8367 0.3576 0.8152; 0.6302 0.5250 0.0198; 0.8164 0.6967 0.5491; 0.6654 0.7161 0.7848", "Sc": "0.1537 0.7482 0.9836; 0.3334 0.0062 0.0090; 0.5079 0.2578 0.9838; 0.3387 0.9896 0.4824; 0.3278 0.1744 0.7176; 0.5206 0.4277 0.7349; 0.3284 0.6689 0.2479; 0.3194 0.4873 0.4941; 0.3346 0.6643 0.7424; 0.6658 0.0003 0.9729; 0.8309 0.4098 0.2079; 0.6791 0.6816 0.2432", "N": "0.0030 0.0038 0.1992; 0.1666 0.2434 0.2001; 0.9997 0.1748 0.4580; 0.1401 0.4057 0.4422; 0.9955 0.0084 0.7029; 0.1426 0.2713 0.6983; 0.0053 0.1664 0.9489; 0.1728 0.4150 0.9514; 0.0128 0.5162 0.2070; 0.1484 0.7529 0.2036; 0.9854 0.6467 0.5284; 0.1359 0.9071 0.4528; 0.1531 0.7632 0.7176; 0.9839 0.6419 0.9172; 0.1593 0.9266 0.9478; 0.3330 0.9987 0.2378; 0.5047 0.2390 0.2104; 0.3469 0.1740 0.4727; 0.5160 0.4082 0.4619; 0.3315 0.9871 0.6991; 0.5249 0.2513 0.7123; 0.3247 0.1763 0.9395; 0.5107 0.4399 0.9518; 0.3325 0.4805 0.2130; 0.5001 0.7667 0.2004; 0.3300 0.6803 0.4773; 0.5357 0.9145 0.4636; 0.3227 0.4812 0.7075; 0.5198 0.7491 0.7093; 0.3386 0.6597 0.9697; 0.4925 0.9050 0.9405; 0.6759 0.9932 0.1977; 0.8357 0.2274 0.2036; 0.6747 0.1554 0.4597; 0.8295 0.4111 0.4380; 0.6685 0.0070 0.7139; 0.8278 0.2563 0.7060; 0.6851 0.1734 0.9397; 0.8525 0.3997 0.9692; 0.6457 0.5005 0.2113; 0.8632 0.7504 0.1828; 0.6760 0.6577 0.4625; 0.8141 0.7601 0.7083; 0.6640 0.6668 0.9567; 0.8533 0.9079 0.9578"}}, "run_times": ["one phase's search with PET-MAD, and its r²SCAN+rVV10 relaxations in our DFT code, 6 runs (93 atoms): 585 to 3,473 s each on 8 vCPUs (AMD EPYC, Intel Xeon).", "one route's r²SCAN+rVV10 relaxations and elastic bands in our DFT code, with starts and steps from PET-MAD (93 atoms): 756 s on 8 vCPUs (Intel Xeon).", "r²SCAN+rVV10 single points in our DFT code, with a search for lower electronic states and Bader charges (93 atoms): 896 s on 8 vCPUs (Intel Xeon).", "the phases, bands and saddle relaxed again in r²SCAN, in our DFT code, with steps from PET-MAD (93 atoms): 1,275 s on 8 vCPUs (Intel Xeon).", "r²SCAN single points in our DFT code, with a search for lower electronic states (93 atoms): 251 s on 8 vCPUs (AMD EPYC).", "the phases, bands and saddle relaxed again in PBEsol, in our DFT code, with steps from PET-MAD (93 atoms): 983 s on 8 vCPUs (Intel Xeon).", "PBEsol single points in our DFT code, with a search for lower electronic states (93 atoms): 116 s on 8 vCPUs (Intel Xeon).", "the phases, bands and saddle relaxed again in LDA, in our DFT code, with steps from PET-MAD (93 atoms): 916 s on 8 vCPUs (Intel Xeon).", "LDA single points in our DFT code, with a search for lower electronic states (93 atoms): 76 s on 8 vCPUs (Intel Xeon).", "HSE06 single points in our DFT code, with a search for lower electronic states (93 atoms): 1,182 s on 16 vCPUs (Intel Xeon)."]}